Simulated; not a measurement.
{"formula": "AgCd2GaO4", "space_group": "I-42m", "property": "relaxed structure and formation energy", "method": {"name": "r²SCAN", "program": "dft", "known_error": "On oxides and halides in our tests, it missed measured formation enthalpies by 0.07 eV per atom and volumes by 1% on average. Its competing phases and elements may have used one too. Put on one zero, their energies agreed within 0.13 meV per atom in nine of ten, but about one magnetic run in fifty ended in another state."}, "notes": ["A learned potential took the relaxation's first steps, and DFT finished it. No distortion of lower symmetry was looked for, except any that an order of spins or orbitals brings, so the crystal may be unstable against one.", "The hull is built from a list of measured and predicted phases of these elements, in the same method. Most of those were relaxed by a learned potential and then loosely by DFT, which in a few left the potential's cell as it was.", "In our tests the cohesive energies of 22 transition metals missed by 0.4 eV per atom on average, and a compound carries its elements' errors in proportion.", "The formation energy is relative to fcc Ag, hcp Cd, α-Ga and O₂ molecules.", "Our list of phases has no other structure of this formula, so none was compared.", "r²SCAN puts Cu's and Ag's filled d levels too high, so such a compound's gap is typically 0.8 to 1.5 eV too narrow, and can close."], "caution": "Some of these results are doubtful; see the notes after them.", "values": {"formation_energy_eV_per_atom": -1.26, "energy_above_hull_meV_per_atom": 80, "cohesive_energy_eV_per_atom": 3.66, "band_gap_eV": 0.0, "states_at_fermi_level_per_eV_per_atom": 0.011, "unenhanced_sommerfeld_coefficient_mJ_per_K2_per_mol_of_atoms": 0.03, "density_g_per_cm3": 6.53, "volume_Å3_per_atom": 14.82, "magnetic_order": "none", "dimensions_of_bonding": 3, "is_polar": false, "nearest_neighbours_Å": {"Ga–O": 1.85, "Cd–O": 2.19, "Ag–O": 2.38}, "neighbours": {"Ag": "4 O at 2.38 Å [AgO₄, with angles of 101 and 128°]", "Cd": "4 O at 2.19 Å [CdO₄ tetrahedron, angles 106 to 116°]", "Ga": "4 O at 1.85 Å [GaO₄ tetrahedron]", "O": "1 Ga at 1.85 Å, 2 Cd at 2.19 Å and 1 Ag at 2.38 Å"}, "shortest_distances_of_other_pairs_Å": {"Ag–Cd": 3.4, "Cd–Ga": 3.4, "Ag–Ga": 3.66, "Cd–Cd": 3.66}, "lowest_mixture_of_other_formulas": [{"formula": "CdO", "space_group": "Fm-3m", "share_of_atoms": 0.5, "formation_energy_eV_per_atom": -1.257, "structure_is_from": "the Materials Project"}, {"formula": "AgGaO2", "space_group": "P6_3/mmc", "share_of_atoms": 0.5, "formation_energy_eV_per_atom": -1.423, "structure_is_from": "the Materials Project"}], "energy_above_that_mixture_meV_per_atom": 80}, "structure": {"cell": {"a": 5.182, "c": 8.828}, "sites": [["Ag", "2a", 0, 0, 0], ["Cd", "4d", 0, 0.5, 0.25], ["Ga", "2b", 0, 0, 0.5], ["O", "8i", 0.2083, 0.2083, 0.382]], "relaxed_in": "r²SCAN", "before_relaxation": {"source": "a calculated one, made by putting other elements into a structure from the Materials Project or the Crystallography Open Database and relaxing it with the learned potential PET-OMat", "space_group": "I-42m", "cell": {"a": 5.205, "c": 9.184}, "sites": [["Ag", "2a", 0, 0, 0], ["Cd", "4d", 0, 0.5, 0.25], ["Ga", "2b", 0, 0, 0.5], ["O", "8i", 0.2093, 0.2093, 0.3829]]}}, "notes_on_the_results": {"notes": ["The states at the Fermi level are averaged over about 0.1 eV. The mesh of k-points doesn't resolve so few, so they and the Sommerfeld coefficient are only rough.", "Through its 4 O, Ag shares corners with 8 Cd and 4 Ga. Through its 4 O, Cd shares corners with 4 Ag, 4 Cd (Cd–O–Cd 113°) and 4 Ga. Through its 4 O, Ga shares corners with 4 Ag and 8 Cd.", "No lower state came from starting with parallel spins.", "Any gap is under 0.05 eV, as the valence and conduction bands touch or nearly do. They are at most 0.01 eV apart."]}, "run_times": {"relaxation_and_ground_state": ["r²SCAN single point, 5 runs (8 atoms): from 6 s (144 k-points, light settings) to 17 s (800 k-points) on 4 vCPUs (AMD EPYC), summing to 49 s.", "r²SCAN relaxation (8 atoms, 7×7×7 k-mesh, 6 steps): 23 s on 4 vCPUs (AMD EPYC).", "r²SCAN single point with band energies, 2 runs (8 atoms, 432 k-points): 12 s (bands at 14 k-points) and 32 s (bands at 200 k-points) on 4 vCPUs (AMD EPYC).", "r²SCAN single point with band energies (8 atoms, 432 k-points, bands at 520 k-points): 15 s on 16 vCPUs (AMD EPYC).", "Together these used 12 vCPU-minutes."]}}